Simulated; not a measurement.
{"material": "amorphous Si₉₂Al₈ oxynitride with 30% N", "family": "silicate glasses and oxynitrides", "design": {"base": "Si", "second": "Al", "second_percent": 8, "third": null, "third_percent": 0, "fourth": null, "fourth_percent": 0, "nitrogen": 30}, "nominal_atomic_percent": {"Al": 2.96, "N": 18.91, "O": 44.12, "Si": 34.02}, "method": "One cell of this glass, which learned potentials quenched from the melt and DFT then relaxed. One cell's values scatter about the glass's. Springs kept the hot anions from pairing. So fast a quench leaves more disorder than a real glass has, and the composition may really crystallise or unmix. VASP then calculated the cells in r²SCAN+rVV10 at one k-point, without spin. A cell counts as relaxed if no force is over 0.15 eV/Å. A learned potential proposes how the ions follow a strain or a field, and directions in which it slides are pinned. That can leave one cell's modulus a fifth too high. The moduli are Voigt's averages, an upper bound. Neighbours are counted within 1.32 times the cation's usual distance to its three nearest anions, and their means are over the cations. The mean bond length averages each kind of bond's median. The formation energy is from the elements' crystals and molecules, whose runs had their own cutoff and k-meshes, with no correction. The electrons' responses are plain r²SCAN's. The spectrum is of independent electrons on a finer mesh, with the empty bands raised by HSE06's shift. Tauc's line is fitted where α is 30,000 to 200,000 per cm, and no gap is given where it ends well below the cells' lowest transitions. The index is at 633 nm, from ε∞ in a finite field, with that spectrum's dispersion.", "check_against_measurements": {"summary": "Against measurements on dense films and bulk glasses of oxides and oxynitrides, this method's mean error, and its root-mean-square error in a change, were: density 1% low and 5% (45 cases); Young's modulus 18% low and 21% (29 cases); index 1% high and 3% (34 cases); dielectric constant κ 3% low and 37% (76 cases); Tauc gap 13% low and 23% (31 cases, and 1 with no value). Over amorphous materials of all sorts, they were 1% high and 2% for 50 bond lengths, and 1% high and 13% for 53 coordination numbers. No formation energy or thermal conductivity was compared.", "properties": {"density": {"bar": "met", "least_change_taken_as_resolved": "12%"}, "Young's modulus": {"bar": "missed, with an error in a change of 21% (23% among films), against a bar of 11% and 64% for predicting no change", "least_change_taken_as_resolved": "26%"}, "refractive index": {"bar": "missed, with an error in a change of 4.1% among films, against a bar of 3.5% and 19% for predicting no change", "least_change_taken_as_resolved": "7%"}, "dielectric constant κ": {"bar": "missed, with an error in a change of 37% (45% among films), against a bar of 15% and 90% for predicting no change", "least_change_taken_as_resolved": "57%"}, "Tauc gap": {"bar": "missed, with an error in a change of 23%, against a bar of 9% and 39% for predicting no change", "least_change_taken_as_resolved": "26%"}, "mean bond length": {"bar": "missed, with an error in a change of 2.7% among films, against a bar of 2% and 22% for predicting no change", "least_change_taken_as_resolved": "4%"}, "mean coordination number": {"bar": "missed, with an error in a change of 13% (15% among films), against a bar of 10% and 69% for predicting no change", "least_change_taken_as_resolved": "17%"}}}, "atoms_in_the_cell": {"Al": 3, "N": 19, "O": 44, "Si": 34}, "density_g_per_cm3": 2.71, "youngs_modulus_gpa": 141.69, "mean_coordination": 4.027, "mean_bond_length_angstrom": 1.684, "formation_energy_ev_per_atom": -2.287, "static_dielectric_constant": 5.468, "refractive_index": 1.685, "tauc_gap_ev": 5.688, "bulk_modulus_gpa": 96.329, "shear_modulus_gpa": 56.457, "electronic_dielectric_constant": 2.791, "hse06_gap_between_levels_at_gamma_ev": 4.973, "failures": [], "structure_from_the_learned_potential": {"cubic_cell_side_angstrom": 10.739, "positions_angstrom": {"Al": [[2.157, 2.55, 7.912], [1.845, 10.714, 1.178], [0.898, 3.287, 0.062]], "N": [[2.997, 8.012, 6.977], [4.19, 9.015, 9.638], [0.847, 1.769, 1.402], [5.787, 9.961, 0.644], [4.896, 5.071, 10.028], [5.926, 1.989, 2.744], [5.508, 1.214, 5.413], [6.933, 4.141, 1.428], [1.413, 8.935, 4.768], [9.874, 7.484, 4.868], [5.416, 7.388, 7.931], [9.044, 2.767, 2.481], [8.505, 9.076, 0.636], [3.507, 7.363, 3.923], [9.991, 2.64, 10.364], [8.102, 1.082, 1.037], [8.836, 5.327, 3.336], [0.139, 10.397, 6.264], [6.517, 7.365, 10.368]], "O": [[3.055, 2.15, 2.838], [10.17, 7.57, 2.205], [1.705, 6.367, 5.797], [10.073, 8.014, 7.102], [5.719, 8.412, 4.417], [0.449, 9.364, 8.841], [0.694, 3.63, 3.335], [7.168, 10.177, 2.883], [0.21, 7.546, 10.623], [7.897, 7.833, 3.283], [6.704, 3.907, 4.286], [4.385, 7.688, 1.406], [5.282, 6.057, 5.578], [9.738, 3.474, 5.165], [1.015, 3.521, 7.004], [5.333, 0.786, 9.229], [6.036, 6.119, 3.095], [0.987, 0.974, 3.96], [7.327, 9.747, 9.101], [7.657, 6.926, 6.23], [7.638, 9.759, 5.348], [9.266, 3.1, 7.735], [3.133, 5.348, 7.934], [6.685, 5.359, 8.047], [0.655, 4.899, 0.713], [7.276, 0.688, 7.276], [1.42, 1.034, 8.307], [2.886, 0.375, 5.556], [4.865, 2.603, 0.504], [1.878, 7.057, 1.862], [3.172, 0.498, 0.157], [7.806, 1.595, 4.774], [9.617, 0.63, 8.553], [3.707, 2.088, 7.287], [2.692, 9.571, 2.242], [9.806, 5.411, 6.823], [8.983, 7.601, 9.164], [4.636, 10.113, 7.147], [4.329, 4.289, 2.035], [7.584, 1.896, 9.382], [2.552, 6.161, 10.318], [0.288, 9.924, 1.041], [0.923, 6.69, 8.399], [2.323, 3.536, 9.604]], "Si": [[7.128, 9.034, 3.989], [2.169, 6.539, 7.362], [7.121, 4.916, 3.025], [10.597, 7.856, 8.834], [2.524, 7.735, 5.272], [9.248, 6.778, 6.276], [1.408, 2.207, 2.976], [5.137, 6.913, 4.19], [5.342, 4.202, 0.702], [7.089, 0.502, 5.738], [4.434, 2.617, 2.119], [9.144, 2.127, 9.005], [4.294, 8.699, 7.923], [10.122, 8.632, 0.994], [10.215, 3.832, 6.666], [4.529, 10.62, 10.3], [7.38, 10.285, 1.28], [6.246, 6.402, 6.831], [9.791, 3.832, 3.589], [6.367, 2.293, 4.364], [9.734, 1.863, 1.14], [10.699, 8.76, 5.679], [6.877, 0.556, 8.805], [7.408, 2.465, 1.852], [4.185, 0.812, 6.428], [1.287, 6.351, 0.562], [3.239, 4.958, 9.508], [5.891, 6.262, 9.193], [7.824, 8.443, 9.937], [1.442, 10.648, 5.109], [3.085, 8.023, 2.358], [0.243, 0.012, 7.978], [9.251, 6.991, 3.383], [5.207, 8.385, 0.197]]}}, "structure_relaxed_by_dft": {"cubic_cell_side_angstrom": 10.712, "positions_angstrom": {"Al": [[2.163, 2.553, 7.905], [1.83, 10.697, 1.166], [0.908, 3.276, 0.065]], "N": [[2.977, 7.983, 6.946], [4.177, 8.997, 9.603], [0.852, 1.766, 1.401], [5.764, 9.942, 0.631], [4.885, 5.061, 10.001], [5.92, 1.986, 2.742], [5.52, 1.216, 5.415], [6.926, 4.135, 1.418], [1.397, 8.922, 4.749], [9.863, 7.459, 4.868], [5.399, 7.371, 7.897], [9.04, 2.765, 2.476], [8.469, 9.042, 0.634], [3.489, 7.339, 3.903], [9.978, 2.633, 10.338], [8.101, 1.07, 1.056], [8.825, 5.319, 3.321], [0.142, 10.385, 6.266], [6.495, 7.34, 10.337]], "O": [[3.055, 2.133, 2.844], [10.157, 7.569, 2.212], [1.687, 6.331, 5.763], [10.041, 8.003, 7.093], [5.7, 8.379, 4.432], [0.47, 9.334, 8.823], [0.716, 3.637, 3.329], [7.126, 10.15, 2.881], [0.203, 7.524, 10.595], [7.881, 7.815, 3.285], [6.71, 3.899, 4.271], [4.372, 7.662, 1.399], [5.255, 6.005, 5.552], [9.729, 3.485, 5.154], [1.006, 3.528, 7.019], [5.307, 0.786, 9.186], [6.017, 6.108, 3.075], [0.963, 0.982, 3.956], [7.306, 9.716, 9.064], [7.623, 6.91, 6.195], [7.634, 9.728, 5.348], [9.223, 3.069, 7.707], [3.124, 5.319, 7.901], [6.665, 5.333, 8.015], [0.647, 4.883, 0.713], [7.298, 0.705, 7.268], [1.433, 1.036, 8.293], [2.882, 0.404, 5.527], [4.861, 2.586, 0.501], [1.867, 7.04, 1.856], [3.145, 0.508, 0.142], [7.815, 1.585, 4.751], [9.599, 0.615, 8.575], [3.707, 2.108, 7.264], [2.675, 9.558, 2.232], [9.758, 5.4, 6.839], [8.958, 7.567, 9.136], [4.621, 10.091, 7.115], [4.301, 4.278, 2.019], [7.559, 1.891, 9.388], [2.546, 6.153, 10.284], [0.269, 9.92, 1.032], [0.914, 6.656, 8.374], [2.329, 3.521, 9.588]], "Si": [[7.101, 9.01, 3.991], [2.156, 6.508, 7.329], [7.114, 4.917, 3.006], [10.573, 7.831, 8.811], [2.497, 7.712, 5.241], [9.214, 6.763, 6.269], [1.409, 2.204, 2.972], [5.11, 6.883, 4.176], [5.336, 4.193, 0.695], [7.1, 0.505, 5.736], [4.429, 2.601, 2.12], [9.117, 2.119, 8.997], [4.27, 8.678, 7.892], [10.087, 8.617, 0.991], [10.178, 3.828, 6.665], [4.504, 10.602, 10.265], [7.349, 10.259, 1.278], [6.216, 6.374, 6.8], [9.782, 3.833, 3.576], [6.369, 2.285, 4.357], [9.723, 1.855, 1.139], [10.661, 8.754, 5.669], [6.858, 0.557, 8.787], [7.398, 2.462, 1.845], [4.182, 0.823, 6.409], [1.28, 6.335, 0.557], [3.237, 4.946, 9.48], [5.876, 6.245, 9.16], [7.799, 8.415, 9.905], [1.437, 10.633, 5.102], [3.073, 8.008, 2.349], [0.249, 0.015, 7.974], [9.237, 6.98, 3.383], [5.187, 8.359, 0.189]]}}, "run_times": ["melt and quench on the learned potential PET-MAD-S 1.6 (with VASP's single points, to correct its pressure), 6 runs (100 to 103 atoms): 2,829 to 7,179 s each on 4 vCPUs (AMD EPYC, Intel Xeon).", "r²SCAN+rVV10 relaxation in VASP, 6 runs (100 to 103 atoms): 236 to 569 s each on 16 vCPUs (AMD EPYC, Intel Xeon).", "r²SCAN response to a field in VASP, 4 runs (100 atoms): 515 to 3,355 s each on 16 vCPUs (AMD EPYC, Intel Xeon).", "r²SCAN+rVV10 force constants in VASP, 4 runs (100 atoms): 388 to 927 s each on 16 vCPUs (AMD EPYC, Intel Xeon).", "r²SCAN+rVV10 elastic constants in VASP, 5 runs (100 to 103 atoms): 511 to 1,778 s each on 16 vCPUs (AMD EPYC, Intel Xeon).", "HSE06 levels in VASP, 4 runs (100 atoms): 108 to 155 s each on 16 vCPUs (AMD EPYC).", "r²SCAN optical spectrum in VASP, 4 runs (100 atoms): 356 to 507 s each on 16 vCPUs (AMD EPYC, Intel Xeon).", "r²SCAN response to a field in VASP (again, by damped steps, as the Born charges had missed their sum rule), 2 runs (100 atoms): 997 to 1,812 s each on 16 vCPUs (AMD EPYC, Intel Xeon).", "r²SCAN+rVV10 elastic constants in VASP, with no result: 1,084 s on 16 vCPUs (AMD EPYC)."]}